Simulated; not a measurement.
{"formula": "CaRhGa5", "space_group": "P4/mmm", "property": "Bader charges", "method": {"name": "r²SCAN, with Bader's analysis of the density", "program": "our DFT code", "known_error": "In our tests on over 100 crystals, our DFT code's and VASP's mean charges of an element differed by 0.01 e in the median, and by about 0.3 e at most, in perchlorates, where our DFT code's match a calculation with all the electrons."}, "notes": ["Sites are numbered by element in the order of the structure's list, and are given only where an element's atoms differ by 0.05 e or more.", "A Bader charge is not an oxidation state: in a salt it's usually smaller, and in an alloy it also counts how the atoms share the space.", "Our own script averages the atoms' charges, and gives any maximum of the density on a bond between two like atoms of a non-metal or metalloid to those atoms.", "Electrons between the atoms, as in an electride, count as an atom's unless the density has a maximum there."], "structure": {"cell": {"a": 4.319, "c": 6.814}, "sites": [["Ca", "1a", 0, 0, 0], ["Rh", "1b", 0, 0, 0.5], ["Ga", "1c", 0.5, 0.5, 0], ["Ga", "4i", 0, 0.5, 0.3033]], "relaxed_in": "r²SCAN", "starting_structure": "a calculated one from the Alexandria database"}, "values": {"mean_charges_e": {"Ca": 1.25, "Rh": -1.07, "Ga": -0.04}, "charges_of_unlike_sites_e": {"Ga1": -0.48, "Ga2": 0.07}, "mean_basin_volumes_Å3": {"Ca": 12.5, "Rh": 20.1, "Ga": 18.9}}, "ground_state": {"method": "r²SCAN", "program": "our DFT code", "energy_above_hull_meV_per_atom": 66, "magnetic_order": "none"}, "run_times": {"this_property": ["Our DFT code, r²SCAN single point with Bader charges (7 atoms, 640 k-points): 22 s on 4 vCPUs (AMD EPYC)."]}}